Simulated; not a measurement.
{"formula": "ZnSn4", "space_group": "I4/mmm", "property": "band gap", "method": {"name": "HSE06, without phonons or spin–orbit coupling", "program": "dft", "known_error": "In our tests HSE06 closed several narrow gaps, of up to 0.3 eV, and an optical one of 0.75 eV. A zero can also be false where the real crystal has a lower symmetry."}, "notes": ["The remaining notes are on the crystal's structure and ground state.", "r²SCAN puts grey tin, the reference for Sn, about 0.1 eV per atom too far below white tin, the metal (against the real difference in Mehl et al., arXiv:2010.07168). So a metal's formation energy can be about 0.1 eV too high for each Sn atom, as our fit to measured intermetallics also finds, with a wide scatter. That changes its energy above the hull only where elemental Sn is a competing phase."], "structure": {"cell": {"a": 4.467, "c": 13.292}, "sites": [["Zn", "2a", 0, 0, 0], ["Sn", "8g", 0, 0.5, 0.1355]], "relaxed_in": "r²SCAN", "starting_structure": "a calculated one from the Open Quantum Materials Database"}, "values": {"band_gap_eV": 0.0, "band_gap_with_spin_orbit_eV": null}, "ground_state": {"method": "r²SCAN", "program": "dft", "energy_above_hull_meV_per_atom": 169, "band_gap_eV": 0.0, "band_gap_with_spin_orbit_eV": 0.0, "magnetic_order": "none"}, "notes_on_the_results": {"notes": ["HSE06 with spin–orbit coupling wasn't run, since so plain a metal would have no gap with it either.", "The remaining notes are on the crystal's structure and ground state.", "The crystal's relaxation began in space group Ccce with 10 atoms in the primitive cell, and ended within 0.03 Å of the higher symmetry of space group I4/mmm."]}, "run_times": {"this_property": ["HSE06 single point with band energies (5 atoms, 147 k-points, bands at 11 k-points): 16 s on 16 vCPUs (AMD EPYC)."]}}